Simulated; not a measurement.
{"formula": "BaPd2SnBi", "space_group": "P2_1/m", "property": "surface energy and work function", "of": {"face": "(1 0 0)", "termination": "Pd, with BaBi at 0.27 Å beneath it as cut"}, "method": {"name": "r²SCAN+rVV10 on a slab", "program": "dft", "known_error": "In our r²SCAN tests, work functions were 0.2 eV too low on average and up to 0.7 (37 faces of 16 crystals), and five elements' mean surface energies within 21% of measurement; compounds' are untested."}, "notes": ["The surface stress is rough: in our test on one face of a metal, it went from 0.8 to 1.9 N/m with the mesh and the thickness.", "The cut breaks 11.8 Ba–Pd (3.21 to 3.70 Å), 7.9 Ba–Sn (3.83 Å), 3.9 Ba–Bi (3.69 Å), 3.9 Pd–Bi (2.87 Å), 3.9 Pd–Pd (3.04 Å) and 3.9 Pd–Sn (2.69 Å) bonds per nm², for the two new faces together.", "The slab is bare and stoichiometric. A learned potential (PET-OMat) chose its cut and starting positions, from which r²SCAN+rVV10 relaxed it, with its middle held. A reconstruction may have been missed, and no other thickness was tried.", "The values leave out spin–orbit coupling."], "values": {"surface_energy_J_per_m2": 0.97, "work_function_eV": 3.74, "tensile_surface_stress_averaged_over_directions_N_per_m": 0.9, "outer_atoms_move_out_from_slab_middle_A": {"Pd": -0.67}}, "structure": {"cell": {"a": 4.945, "b": 4.829, "c": 10.521, "beta": 92.65}, "sites": [["Ba", "2e", 0.2349, 0.25, 0.2438], ["Pd", "2e", 0.2651, 0.25, 0.6399], ["Pd", "2e", 0.8138, 0.25, 0.0019], ["Sn", "2e", 0.2989, 0.25, 0.8972], ["Bi", "2e", 0.7525, 0.25, 0.5005]], "relaxed_in": "r²SCAN+rVV10", "starting_structure": "a calculated one from the Open Quantum Materials Database", "slab": {"atoms": 30, "thickness_A": 14.8, "surface_cell": {"a": 4.83, "b": 10.52, "gamma": 90.0}}}, "ground_state": {"method": "r²SCAN+rVV10", "program": "dft", "energy_above_hull_meV_per_atom": 33, "magnetic_order": "none"}, "notes_on_the_results": {"notes": ["Another cut of this face gives 0.91 J/m²."]}, "run_times": {"this_property": ["The learned potential PET-OMat, first guess at the structure, which DFT may not use (10 atoms): 27 s on 4 vCPUs (AMD EPYC).", "The learned potential PET-OMat, screening and relaxations of candidate slabs, 3 runs (at most 112 atoms): from 35 s (1 face) to 5.1 min (15 faces) on 16 vCPUs, summing to 6.4 min.", "r²SCAN+rVV10 relaxation in a fixed cell, 6 runs (cell with vacuum): from 17 s (10 atoms, 64 k-points, 4 steps) to 73 s (30 atoms, 32 k-points, 6 steps) on 16 vCPUs, summing to 4.5 min.", "r²SCAN+rVV10 single point, 11 runs: from 17 s (10 atoms, 924 k-points) to 2.1 min (20 atoms, 504 k-points) on 16 vCPUs, summing to 8.3 min.", "Together these used 5.1 vCPU-hours.", "These runs were for 6 cuts of its faces together."]}}